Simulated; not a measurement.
{"formula": "LaAgSe2", "space_group": "R-3m", "property": "effective masses", "method": {"name": "r²SCAN+rVV10 without spin–orbit coupling or phonons, as the bare bands' conductivity masses, averaged over each edge's carriers at 300 K", "program": "The DFT code and BoltzTraP2 26.3.1", "known_error": "In our tests against HSE06 with spin–orbit coupling, r²SCAN's mean masses were 8% off for the electrons of 12 semiconductors and 13% off for the holes of nine, which were mostly too light."}, "notes": ["A carrier's mass is the harmonic mean over directions.", "The distance to the next band is the least at one k-point, among the states within 0.1 eV of the edge.", "Coordinates of k are in the reciprocal axes of the conventional cell.", "The remaining notes are on the crystal's structure and ground state.", "r²SCAN+rVV10 puts Cu's and Ag's filled d levels too high, so such a compound's gap is typically 0.6 to 1.1 eV too narrow, and can close."], "values": {"electron_mass_mₑ": 1.1, "electron_masses_by_direction_mₑ": {"in the ab plane": 1.1, "along c": 1.0}, "electron_density_of_states_mass_mₑ": 2.5, "effective_density_of_conduction_states_at_300_K_per_cm3": 9.8e+19, "conduction_bottom_at": "zone-boundary point k = (0, 0.5, 1)", "distance_to_the_next_conduction_band_eV": 0.63, "hole_mass_mₑ": 0.59, "hole_masses_by_direction_mₑ": {"in the ab plane": 0.59, "along c": 0.57}, "hole_density_of_states_mass_mₑ": 4.2, "effective_density_of_valence_states_at_300_K_per_cm3": 2.2e+20, "valence_top_at": "near k = (0, 0.23, 0.48)", "distance_to_the_next_valence_band_eV": 0.18}, "structure": {"cell": {"a": 4.384, "c": 18.464}, "sites": [["Ag", "3a", 0, 0, 0], ["La", "3b", 0, 0, 0.5], ["Se", "6c", 0, 0, 0.2537]], "relaxed_in": "r²SCAN+rVV10", "starting_structure": "a calculated one from the Alexandria database"}, "ground_state": {"method": "r²SCAN+rVV10", "program": "dft", "energy_above_hull_meV_per_atom": 85, "magnetic_order": "none"}, "notes_on_the_results": {"notes": ["The remaining notes are on the crystal's structure and ground state.", "Another structure of this formula, one built by analogy with a form of LaCuSe₂, in space group P2_1/c, lies 85 meV per atom below the crystal."]}, "run_times": {"this_property": ["r²SCAN+rVV10 single point with band energies, 6 runs (4 atoms, 108 k-points): from 6 s (bands at 72 k-points) to 17 s (bands at 252 k-points) on 4 vCPUs (Intel Xeon), summing to 75 s.", "BoltzTraP2, band interpolation and Boltzmann transport (4 atoms, 3 bands, 563 irreducible k-points): 7 s on 4 vCPUs (AMD EPYC).", "Together these used 5.5 vCPU-minutes."]}}